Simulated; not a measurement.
{"formula": "RbGeIBr2", "space_group": "P2_1/m", "property": "electric field gradients and quadrupole couplings", "method": {"name": "r²SCAN+rVV10", "program": "dft", "known_error": "In our tests on 74 crystals, 83 quadrupole couplings of various elements lay typically 10% from the measured ones, and within 25% four times in five, though small ones can be far off."}, "notes": ["The gradients are for atoms at rest. Vzz is the tensor's principal value of largest size. A coupling is the size of eQVzz/h, for the isotope's tabulated quadrupole moment Q (Stone, IAEA, INDC(NDS)-0833, 2021).", "Spin–orbit coupling is left out, which can move the gradients at and beside I. In our tests it moved some heavy elements' by next to nothing, and Bi's in Bi₂Se₃ by over half.", "The remaining notes are on the crystal's structure and ground state.", "The gap of a halide in r²SCAN+rVV10 is typically 25 to 35% too narrow, by our tests.", "With spin–orbit coupling a gap in r²SCAN+rVV10 is usually too narrow, so it needn't be nearer the real one than the gap without."], "caution": "Some of these results are doubtful; see the notes after them.", "values": {"sites": {"Rb": {"Vzz_1e21_V_per_m2": 0.98, "asymmetry": 0.96, "isotope": "87Rb", "quadrupole_coupling_size_MHz": 3.16, "highest_NQR_line_MHz": 1.81}, "Ge": {"Vzz_1e21_V_per_m2": -7.73, "asymmetry": 0.05, "isotope": "73Ge", "quadrupole_coupling_size_MHz": 36.6, "highest_NQR_line_MHz": 6.1}, "I": {"Vzz_1e21_V_per_m2": 48.9, "asymmetry": 0.08, "isotope": "127I", "quadrupole_coupling_size_MHz": 813, "highest_NQR_line_MHz": 244}, "Br": {"Vzz_1e21_V_per_m2": 31.4, "asymmetry": 0.09, "Vzz_axis": "towards a neighbouring Ge", "isotope": "79Br", "quadrupole_coupling_size_MHz": 235, "highest_NQR_line_MHz": 117}}}, "structure": {"cell": {"a": 6.312, "b": 7.364, "c": 7.956, "beta": 104.78}, "sites": [["Rb", "2e", 0.1943, 0.25, 0.3036], ["Ge", "2e", 0.417, 0.25, 0.8885], ["I", "2e", 0.8354, 0.25, 0.8572], ["Br", "4f", 0.3005, -0.0045, 0.6802]], "relaxed_in": "r²SCAN+rVV10", "starting_structure": "a calculated one, made by putting other elements into a structure from the Materials Project or the Crystallography Open Database and relaxing it with the learned potential PET-OMat"}, "ground_state": {"method": "r²SCAN+rVV10", "program": "dft", "energy_above_hull_meV_per_atom": 8, "magnetic_order": "none"}, "notes_on_the_results": {"notes": ["Among the atoms of Br, Vzz lies along 2 different directions.", "By Löwdin's projections, Br's p orbital along the axis of Vzz holds 1.57 electrons, and the two across it 1.92 each on average. These counts move charge from anions to cations, so they compare only between sites with like neighbours, and to about 0.03 electron. In our tests such counts followed large changes of a gradient, but not always those of about 10%.", "Where the asymmetry is near 1, Vzz's sign and axis say little."]}, "run_times": {"this_property": ["r²SCAN+rVV10 single point with electric field gradients (10 atoms, 120 k-points): 12 s on 16 vCPUs (Intel Xeon).", "r²SCAN+rVV10 single point (10 atoms, 120 k-points): 22 s on 16 vCPUs (Intel Xeon).", "Together these used 9.1 vCPU-minutes."]}}